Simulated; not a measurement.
{"formula": "Cs2KCu2F7", "space_group": "I4/mmm", "property": "a calculation that gave no result", "of": {"calculation": "magnetocrystalline anisotropy", "settings": {"functional": "r2SCAN", "self-consistent": false}}, "method": {"name": "magnetocrystalline anisotropy, for the crystal as relaxed in r²SCAN+U (U = 3 eV on Cu)", "program": "dft"}, "notes": ["The remaining notes are on the crystal's structure and ground state.", "In our tests on five chlorides and bromides, the gap in r²SCAN with a U was up to 1.5 eV too narrow. We have tested no fluoride, whose gap may be several eV too narrow.", "r²SCAN+U can choose the wrong magnetic order, or give one to a crystal that really has none."], "caution": "The crystal's structure or ground state is in some doubt; see the notes after the results.", "structure": {"cell": {"a": 4.239, "c": 21.898}, "sites": [["Cs", "4e", 0, 0, 0.1811], ["K", "2a", 0, 0, 0], ["Cu", "4e", 0, 0, 0.4128], ["F", "2b", 0, 0, 0.5], ["F", "4e", 0, 0, 0.3264], ["F", "8g", 0, 0.5, 0.0854]], "relaxed_in": "r²SCAN+U (U = 3 eV on Cu)", "starting_structure": "a calculated one from the Alexandria database"}, "ground_state": {"method": "r²SCAN+U", "program": "dft", "energy_above_hull_meV_per_atom": 29, "magnetic_order": "antiferromagnetic"}, "notes_on_the_results": {"notes": ["The anisotropy is not settled, since the spins' response to spin–orbit coupling could not be solved in second variation. Self-consistent runs, which don't need that response, weren't made.", "The remaining notes are on the crystal's structure and ground state.", "In rougher runs, whose k-points may differ, another magnetic order lies only 2.9 meV per Cu above the one that is given, and has a gap in r²SCAN+U that is about 0.5 eV narrower."]}, "run_times": {"this_calculation": ["r²SCAN single point with force-theorem magnetic anisotropy, stopped by an error (24 atoms, 32 k-points, spin-polarised): 97 s on 16 vCPUs (Intel Xeon).", "r²SCAN single point (24 atoms, 32 k-points, spin-polarised): 2.1 min on 4 vCPUs (Intel Xeon).", "r²SCAN single point (24 atoms, 60 k-points, spin-polarised): 57 s on 16 vCPUs (Intel Xeon).", "pymatgen, Ewald sums of magnetic dipoles: 1 s on 4 vCPUs (AMD EPYC).", "Together these used 50 vCPU-minutes."]}}